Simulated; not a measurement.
{"formula": "Ba5PuN4H2", "space_group": "Amm2", "property": "magnetic ground state among collinear orders", "method": {"name": "r²SCAN", "program": "dft", "known_error": "On compounds of Ce, Yb and the actinides in our tests, it told rightly whether a magnet has a net moment or is an antiferromagnet in 29 of 41, and gave moments to 30 of 43 that have no magnetic order."}, "notes": ["The moments are spins alone, and a site's is that within a sphere whose radius is about 0.4 of its atom's shortest bond.", "A label such as N1 counts that element's sites, in the structure's order.", "The values with spin–orbit coupling rest on a further run, with no atom moved and the spins started along c. All the others leave it out. A small change in an actinide's spin doesn't show that the coupling matters little.", "A partly filled 5f shell has several states in r²SCAN, and a calculation can end in one that is up to 0.1 eV per atom above the lowest, with another gap and another ranking of the magnetic orders.", "The moments on plutonium are the spins alone, without the orbital moment, which opposes the spin and is usually as large or larger. The real moments on plutonium, and their order, may be quite different, or they may vanish.", "r²SCAN puts the filled 5f levels of plutonium too high and the empty ones too low, so the real gap may be much wider than r²SCAN's.", "With spin–orbit coupling a gap in r²SCAN is usually too narrow, so it needn't be nearer the real one than the gap without."], "caution": "Some of these results are doubtful; see the notes after them.", "structure": {"cell": {"a": 7.964, "b": 10.868, "c": 6.491}, "sites": [["Ba", "2a", 0, 0, 0], ["Ba", "8f", 0.2815, 0.1791, 0.4764], ["Pu", "2b", 0.5, 0, 0.9979], ["N", "4c", 0.2771, 0, 0.1997], ["N", "4e", 0.5, 0.1643, 0.8], ["H", "4d", 0, 0.2119, 0.7473]], "relaxed_in": "r²SCAN", "starting_structure": "a calculated one from the Alexandria database"}, "values": {"magnetic_order": "ferromagnetic", "kind_of_order_is_decided_in_this_method": true, "net_moment_μB_per_formula_unit": 4.0, "magnetisation_T": 0.17, "site_moments_μB": {"Pu": 3.44, "N1": -0.1, "N2": -0.1}, "with_spin_orbit": {"sizes_of_spin_moments_μB": {"Pu": 3.26}, "net_spin_moment_μB_per_formula_unit": 3.86}, "without_it_on_the_same_k_points": {"sizes_of_spin_moments_μB": {"Pu": 3.44}, "net_spin_moment_μB_per_formula_unit": 4.0}, "list_of_orders": [{"order": "parallel spins", "energy_meV_per_magnetic_atom": 0}, {"order": "spins opposed in half of the Pu–Pu pairs at 6.33 Å and none at 7.96 Å", "energy_meV_per_magnetic_atom": 0.6}, {"order": "spins opposed in half of the Pu–Pu pairs at 6.33 Å and half at 7.96 Å", "energy_meV_per_magnetic_atom": 1.2}, {"order": "spins opposed in none of the Pu–Pu pairs at 6.33 Å and all at 7.96 Å", "energy_meV_per_magnetic_atom": 1.4}, {"order": "spins opposed in all of the Pu–Pu pairs at 6.33 Å and none at 7.96 Å", "energy_meV_per_magnetic_atom": 2.4}]}, "ground_state": {"method": "r²SCAN", "program": "dft", "energy_above_hull_meV_per_atom": 30}, "notes_on_the_results": {"notes": ["By their coarse meshes of k-points, the list's energies can be several meV off.", "This is the lowest state found from seven collinear starts. The list's distances and energies, per Pu, are from rougher runs with fewer k-points, on the structure relaxed from parallel spins. With the full k-points, and relaxed only where that promised a gain, the best other state lies 0.6 meV per Pu higher. The list leaves out further states, from +1.9 up."]}}